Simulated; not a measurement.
{"formula": "MgGeN2", "space_group": "I-42d", "property": "Raman spectrum", "method": {"name": "harmonic modes at Γ, from force constants, Born charges and Raman tensors by perturbation theory in r²SCAN, with Placzek's formula for a powder's areas at 532 nm and 300 K, off resonance", "program": "The DFT code, with our own scripts for the modes, their symmetries and their areas", "known_error": "In our tests on 40 insulators, half of 110 measured Raman lines were met within 1.4%, and nine in ten within 7%; the line of largest area was the one that is measured strongest in 8 of 10 crystals (whose spectra we took from memory), and no efficiency was set against a measured one."}, "notes": ["Strongest means of largest area. Widths aren't calculated, and a narrow line may stand taller.", "Only a few kinds of bond are examined in naming a mode's motion, so it may also stretch others.", "Stability away from Γ wasn't calculated.", "The remaining notes are on the crystal's structure and ground state.", "The gap in r²SCAN is typically 20 to 30% too narrow, by our tests."], "structure": {"cell": {"a": 4.681, "c": 8.559}, "sites": [["Mg", "4a", 0, 0, 0], ["Ge", "4b", 0, 0, 0.5], ["N", "8d", 0.2889, 0.25, 0.125]], "relaxed_in": "r²SCAN", "starting_structure": "a calculated one from the Alexandria database"}, "values": {"lines_allowed_by_symmetry": 13, "strongest_line_cm-1": 604, "strongest_line_percent_of_area": 65, "strongest_line_efficiency_1e-9_per_cm_per_sr": 180, "total_efficiency_1e-9_per_cm_per_sr": 280, "lines": [{"frequency_cm-1": 259, "symmetry": "E", "area_percent_of_strongest": "<1", "kinetic_energy_and_motion": "Ge 72%, Mg 18%"}, {"frequency_cm-1": 270, "symmetry": "B2", "area_percent_of_strongest": 3, "kinetic_energy_and_motion": "Mg 66%, Ge 28%"}, {"frequency_cm-1": 284, "symmetry": "B1", "area_percent_of_strongest": "<1", "kinetic_energy_and_motion": "Ge 53%, Mg 42%"}, {"frequency_cm-1": 316, "symmetry": "E", "area_percent_of_strongest": 16, "kinetic_energy_and_motion": "Mg 56%, N 22%, Ge 22%"}, {"frequency_cm-1": 370, "symmetry": "E", "area_percent_of_strongest": "<1", "kinetic_energy_and_motion": "Mg 72%, Ge 27%"}, {"frequency_cm-1": 400, "symmetry": "B1", "area_percent_of_strongest": "<1", "kinetic_energy_and_motion": "Mg 55%, Ge 45%"}, {"frequency_cm-1": 495, "symmetry": "E", "area_percent_of_strongest": 2, "kinetic_energy_and_motion": "N 71%, Mg 29%"}, {"frequency_cm-1": 498, "symmetry": "B2", "area_percent_of_strongest": 2, "kinetic_energy_and_motion": "N 78%"}, {"frequency_cm-1": 604, "symmetry": "E", "area_percent_of_strongest": 14, "kinetic_energy_and_motion": "N 80%, Ge 15%; stretches Ge–N"}, {"frequency_cm-1": 604, "symmetry": "A1", "area_percent_of_strongest": 100, "kinetic_energy_and_motion": "N 100%"}, {"frequency_cm-1": 669, "symmetry": "B1", "area_percent_of_strongest": "<1", "kinetic_energy_and_motion": "N 95%; stretches Ge–N"}, {"frequency_cm-1": 708, "symmetry": "E", "area_percent_of_strongest": 11, "kinetic_energy_and_motion": "N 94%; stretches Ge–N"}, {"frequency_cm-1": 717, "symmetry": "B2", "area_percent_of_strongest": 6, "kinetic_energy_and_motion": "N 94%; stretches Ge–N"}], "optical_modes_by_where_symmetry_allows_them": {"Raman": "A1 + 3B1", "Raman and infrared": "3B2 + 6E", "neither Raman nor infrared": "2A2"}, "mean_electronic_permittivity": 4.72}, "ground_state": {"method": "r²SCAN", "program": "dft", "energy_above_hull_meV_per_atom": 27, "magnetic_order": "none"}, "notes_on_the_results": {"notes": ["In the vibration at 604 cm⁻¹, with the largest move of an atom taken as 0.1 Å, the first-order changes of length include +0.05 Å for Ge–N (1.87 Å long) and −0.06 Å for Mg–N (2.08 Å long).", "Polar modes are given at their transverse frequencies, with only the Raman area that is scattered within about 15 cm⁻¹ of those. Their longitudinal and oblique waves scatter at other frequencies, up to 818 cm⁻¹, and are left out of the lines, the total and the shares.", "The remaining notes are on the crystal's structure and ground state.", "The crystal lies 27 meV per atom above another structure of this formula, one from the Materials Project in space group Pna2_1."]}, "run_times": {"this_property": ["r²SCAN DFPT Γ-point phonons, permittivity and Born charges with their ground state (8 atoms, 5×5×5 k-mesh, further k-points of its own for the field's response): 35 s on 4 vCPUs (AMD EPYC).", "r²SCAN DFPT Raman tensors and χ⁽²⁾ with their ground state (8 atoms, 4×4×4 k-mesh, 7×7×7 k-mesh for the density and further k-points of its own for the field's response): 96 s on 16 vCPUs (Intel Xeon).", "Together these used 28 vCPU-minutes."]}}